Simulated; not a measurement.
{"reaction": "[Ir(H₂O)₆]³⁺ + C₃H₂O₄²⁻ ⇌ [Ir(C₃H₂O₄)(H₂O)₄]⁺ + 2 H₂O", "what": "Binding of C₃H₂O₄²⁻, to give Ir(III) with 1 × malonate, at a net charge of +1", "ligand": {"name": "malonate", "as_a_neutral_molecule": "C₃H₄O₄", "SMILES_without_its_movable_protons,_and_with_its_donors_numbered": "[O-:1]C(=[O:2])CC([O-:3])=[O:4]"}, "about": "An equilibrium in water at 25 °C and infinite dilution, of the sort that decides what wet etches, cleans and polishes dissolve and keep in solution. A complex here has one central atom, and is given in its lowest form found, with whatever number of bound waters that has. Ions and ligands are crossed to fill series, so many of these species would really precipitate, polymerise or react further, or form too slowly to be seen, and none of that is considered.", "series": ["Binding of C₃H₂O₄²⁻, to give M(III) with 1 × malonate, at a net charge of +1", "Binding of L, with a charge of −2, to give Ir(III) with 1 × L, at a net charge of +1", "Binding of C₃H₂O₄²⁻, to give Ir(III) with n × malonate, at a net charge of +3 − 2n"], "method": {"solvent": "There are two models of the water, both inside a continuum. The fuller one gives each solute 12 explicit outer waters, beyond any that are bound to its centre. The other has no outer waters. The continuum has no hydrogen bonds, and hydrates small or highly charged ions too weakly, so without outer waters a reaction that neutralises charge is often too favourable by many powers of ten.", "structures": "The learned potential OrbMol-v2, with a cheap continuum and corrections from DFT, searched the number of bound waters, the donors, the protons' places, the shape and the conformation. The lowest forms were then relaxed in B3LYP-D4 by PySCF, in C-PCM water with SMD's radii, with def2-SVP on H to F, def2-TZVP on heavier atoms (less the main groups' f functions), and diffuse functions on N, chalcogens and halogens. They were ranked by their free energy in ωB97M-V, the main method, less 8 kJ/mol for each bound water, which is our estimate of its gain from outer waters. The lowest was given outer waters, as were any close second and any likely form with one or two more bound waters, which may last only among outer ones. The lowest of those was then taken, by that method and the potential's vibrations, or by DFT's own where those were in doubt. It's used in every method. The model with no outer waters uses the form from which that cluster was begun, which needn't be its own lowest. Except under its clusters, a species is described below as it is with no outer waters.", "outer_waters": "The learned potential searched about 250 arrangements of the outer waters on that form, and B3LYP-D4 relaxed the whole of the likeliest cluster in which the solute keeps its protons and ligands. Its vibrations are from one-sided differences of DFT's forces, less the potential's estimate of their anharmonic error. A solute X has the chemical potential of X(H₂O)₁₂, less that of (H₂O)₁₂ at a twelfth of the liquid's concentration. One minimum so stands for the liquid's many arrangements. Bound waters may come off as it relaxes, which leaves more than 12 outer ones, and those further ones are subtracted at water's own chemical potential. The solute's conformation isn't searched again among the waters, so it may keep an inner hydrogen bond that they would really open. A free ligand, or an ion with only water's ligands, usually has the mean of two or three independent searches. Any CCSD(T) value with outer waters is ωB97M-V's, plus what CCSD(T) changes in the reaction without them, in which each proton is for this counted as H₃O⁺ less H₂O. There is none if a species has another form among the waters.", "free_energies": "All methods share the terms for nuclear motion: a rigid rotor with B3LYP-D4's unscaled harmonic vibrations, from differences of its forces, with Grimme's free-rotor entropy for modes under about 100 cm⁻¹. Small imaginary wavenumbers, which waters' nearly free turns often give, count as real. The terms include the spin's multiplicity and the symmetry number, which for a complex and its clusters is that of its donors on the nearest ideal polyhedron, halved if it's chiral and its ligand isn't. A linear complex has the whole molecule's, if that is larger. Other forms, conformers and orbital degeneracy aren't counted. Solutes are at 1 mol/L, and water is the pure liquid.", "energies": "Final energies are single points by PySCF, in the def2-TZVPD basis with density fitting, in SMD's continuum of water at 25 °C, with SMD18's radii for Br and I and at least 2 Å for each metal. Elements past Kr have def2's scalar-relativistic core potentials, and there is no other relativity, no spin–orbit coupling and no counterpoise correction. The second continuum is C-PCM, with 1.2 times the van der Waals radii (1.32 Å for H, and at least 2.4 Å for metals) and no surface tensions. The values in a vacuum are on the same structures. There most ions with two or more negative charges don't bind their last electrons, which only the basis holds in. CCSD(T) is a composite estimate of its basis limit in a vacuum, with ωB97M-V's solvation energy added: Hartree–Fock in quadruple zeta, MP2's correlation extrapolated from triple and quadruple zeta (both by PySCF), and Psi4's DLPNO-CCSD(T) less its local MP2 in triple zeta, with its normal cut-offs, but for a tight one on pairs and looser ones on triples. The bases are jun-cc-pV(n+d)Z for H, B to F and Al to Cl, cc-pwCVnZ for the d block, and aug-cc-pwCVnZ less its highest diffuse shell for the heavier p block, with core potentials from Cu on. The d block's outer cores and the heavier p block's d shells are correlated, and other cores are frozen. On 14 small reactions of ours, the local approximation was 0.014 eV (0.6% of their mean size) from canonical CCSD(T) on average, and at most 0.04 eV (3%), and bound every complex a little too weakly.", "water": "With outer waters, a water molecule's chemical potential is the step from (H₂O)₁₂ to (H₂O)₁₃, by the means of about 16 searches of each. Without them, it's that of one molecule in the continuum, at 55.34 mol/L.", "properties": "Charges, spins and Wiberg's bond orders are of ωB97M-V's orbitals in SMD, in intrinsic atomic orbitals that are built on the free atoms' Hartree–Fock orbitals. The frontier levels are that calculation's too, where the lowest empty one is often a diffuse state, and the dipole is about the centre of mass.", "tests": "Of 464 species that were searched again with twice the starts, 13 came out over 14 kJ/mol lower with outer waters, which is 2.5 powers of ten in a constant, and 13 as much higher. The largest fall was 25 kJ/mol. Of 925 searches of outer waters on ions that had several, 1 ended over 25 kJ/mol above their middle one, or the lower of two. Such a stray is left out, but wouldn't be noticed in a complex with a ligand, which nearly always has only one. In 189 reactions with no outer waters, ωB97M-V/def2-QZVPPD was 2.9 kJ/mol from the main method on average (4.2% of their free energies' mean size). In 189 reactions with no outer waters, ωB97M-V by Psi4 was 0.9 kJ/mol from the main method on average (1.3% of their free energies' mean size).", "runs": "The runs below include those on rival forms, whose warnings needn't apply to the forms that are used."}, "results": [{"model": "with 12 outer waters", "equation": "[Ir(H₂O)₆]³⁺ + C₃H₂O₄²⁻ ⇌ [Ir(C₃H₂O₄)(H₂O)₄]⁺ + 2 H₂O", "known_error": "Against 553 binding constants that were measured, or follow from measured constants, ωB97M-V's values with 12 outer waters were 2.5 powers of ten off on average (50% of their mean size), with a mean error of +1.8. The other methods' average misses were: PBE0-D3(BJ) 3.3, r²SCAN-D4 2.9, CCSD(T) 2.5 (on 131). Between like-charged cases that differ only in the ion or the ligand, the 2741 changes were off by 67% of their measured mean size, and 92% of the 1754 of a power of ten or more had the right sign. Within one oxidation state, the 2708 changes were off by 67% of their measured mean size, and 92% of the 1736 of a power of ten or more had the right sign. The check of ωB97M-V, whose marks were 2 powers of ten, 50% and 85%, was missed. For the 172 with a ligand that we class, like this one, as binding by two donors, the mean error was +2.3, with a standard deviation of 1.8. For the 22 with this case's charges, the mean error was +1.6, with a standard deviation of 1.7. For the 6 with this ligand, the mean error was +1.2, with a standard deviation of 2.1. Too few have this ion to give an error for those.", "scatter": "Independent searches of one solute's outer waters scatter by about 6 kJ/mol, which here is a standard deviation of about 1.3 in the value.", "log₁₀ K of binding": {"ωB97M-V": 13.5, "PBE0-D3(BJ)": 15.3, "r²SCAN-D4": 15.1, "CCSD(T)": 17.5}, "agreement": "The 4 methods agree in sign, and span 4.0, or 30% of ωB97M-V's value. They share the structures and the model of the water, whose errors aren't in that spread."}, {"model": "with no outer waters", "equation": "[Ir(H₂O)₆]³⁺ + C₃H₂O₄²⁻ ⇌ [Ir(C₃H₂O₄)(H₂O)₄]⁺ + 2 H₂O", "known_error": "Against 553 binding constants that were measured, or follow from measured constants, ωB97M-V's values with no outer waters were 9.3 powers of ten off on average (185% of their mean size), with a mean error of +9.3. The other methods' average misses were: PBE0-D3(BJ) 10.0, r²SCAN-D4 10.1, LC-ωPBE-D3(BJ) 10.4, CCSD(T) 9.1 (on 188). Between like-charged cases that differ only in the ion or the ligand, the 2741 changes were off by 121% of their measured mean size, and 93% of the 1754 of a power of ten or more had the right sign. Within one oxidation state, the 2708 changes were off by 120% of their measured mean size, and 93% of the 1736 of a power of ten or more had the right sign. The check of ωB97M-V, whose marks were 2 powers of ten, 50% and 85%, was missed. For the 172 with a ligand that we class, like this one, as binding by two donors, the mean error was +9.8, with a standard deviation of 4.6. For the 22 with this case's charges, the mean error was +14.4, with a standard deviation of 6.3. For the 6 with this ligand, the mean error was +11.8, with a standard deviation of 3.9. Too few have this ion to give an error for those.", "log₁₀ K of binding": {"ωB97M-V": 26.9, "PBE0-D3(BJ)": 28.0, "r²SCAN-D4": 28.9, "LC-ωPBE-D3(BJ)": 27.3, "CCSD(T)": 30.9}, "agreement": "The 5 methods agree in sign, and span 4.0, or 15% of ωB97M-V's value. They share the structures and the model of the water, whose errors aren't in that spread.", "in_another_continuum": {"ωB97M-V in C-PCM": 40.7}}], "free_energy's_parts_kJ_per_mol": {"ωB97M-V energy in a vacuum": -2466.5, "ωB97M-V SMD solvation": 2329.0, "B3LYP-D4 nuclear motion, with spin and symmetry": -15.8, "total with no outer waters": -153.3, "ωB97M-V change to the model with outer waters": 76.3, "total with 12 outer waters": -76.9}, "species": [{"species": "[Ir(H₂O)₆]³⁺", "spin": "singlet", "spins_tried": ["singlet"], "coordination_number": 6, "shape": "octahedral", "bonds_to_the_centre": [{"donor": "H₂O", "B3LYP-D4_lengths_Å": [2.059, 2.059, 2.06, 2.06, 2.06, 2.06], "ωB97M-V_bond_orders": [0.39, 0.39, 0.39, 0.39, 0.39, 0.39]}], "ωB97M-V_charges_e": {"Ir": 1.42, "H₂O, on average": 0.26}, "most_positive_proton": {"on": "O", "ωB97M-V_charge_e": 0.458, "B3LYP-D4_bond_length_Å": 0.976}, "ωB97M-V_levels_eV": {"highest filled": -10.728, "lowest empty": 0.213}, "ωB97M-V_dipole_D": 6.64, "ωB97M-V_SMD_solvation_energy_kJ_per_mol": -2016.6, "CCSD_T1_diagnostic": 0.0139, "B3LYP-D4_zero_point_energy_kJ_per_mol": 412.2, "B3LYP-D4_symmetric_stretch_of_the_bonds_to_the_centre_cm⁻¹": 523, "symmetry_number": 24, "searched": {"relaxations by the learned potential": 264, "constitutions ranked by DFT": 4, "forms that DFT began to relax": 5}, "its_clusters_with_outer_waters": [{"hydrogen_bonds_given_to_the_outer_waters": 12, "hydrogen_bonds_taken_from_them": 3, "ωB97M-V_charge_on_them_e": 0.99, "B3LYP-D4_bonds_to_the_centre_Å": {"H₂O": [2.054, 2.056, 2.067, 2.069, 2.071, 2.079]}, "ωB97M-V_chemical_potential_less_that_with_no_outer_waters_kJ_per_mol": -102.0}, {"hydrogen_bonds_given_to_the_outer_waters": 12, "hydrogen_bonds_taken_from_them": 2, "ωB97M-V_charge_on_them_e": 0.99, "B3LYP-D4_bonds_to_the_centre_Å": {"H₂O": [2.05, 2.05, 2.054, 2.073, 2.081, 2.084]}, "ωB97M-V_chemical_potential_less_that_with_no_outer_waters_kJ_per_mol": -105.2}, {"hydrogen_bonds_given_to_the_outer_waters": 12, "hydrogen_bonds_taken_from_them": 3, "ωB97M-V_charge_on_them_e": 1.0, "B3LYP-D4_bonds_to_the_centre_Å": {"H₂O": [2.056, 2.058, 2.064, 2.066, 2.076, 2.078]}, "ωB97M-V_chemical_potential_less_that_with_no_outer_waters_kJ_per_mol": -105.7}]}, {"species": "C₃H₂O₄²⁻", "spin": "singlet", "ωB97M-V_most_negative_donor's_charge_e": -0.79, "ωB97M-V_levels_eV": {"highest filled": -9.178, "lowest empty": 1.145}, "ωB97M-V_dipole_D": 4.65, "ωB97M-V_SMD_solvation_energy_kJ_per_mol": -908.0, "CCSD_T1_diagnostic": 0.0183, "B3LYP-D4_zero_point_energy_kJ_per_mol": 134.9, "symmetry_number": 1, "searched": {"relaxations by the learned potential": 176, "constitutions ranked by DFT": 1, "forms that DFT began to relax": 2}, "its_clusters_with_outer_waters": [{"hydrogen_bonds_given_to_the_outer_waters": 0, "hydrogen_bonds_taken_from_them": 9, "ωB97M-V_charge_on_them_e": -0.65, "ωB97M-V_chemical_potential_less_that_with_no_outer_waters_kJ_per_mol": -29.5}, {"hydrogen_bonds_given_to_the_outer_waters": 0, "hydrogen_bonds_taken_from_them": 9, "ωB97M-V_charge_on_them_e": -0.65, "ωB97M-V_chemical_potential_less_that_with_no_outer_waters_kJ_per_mol": -34.2}, {"hydrogen_bonds_given_to_the_outer_waters": 0, "hydrogen_bonds_taken_from_them": 9, "ωB97M-V_charge_on_them_e": -0.63, "ωB97M-V_chemical_potential_less_that_with_no_outer_waters_kJ_per_mol": -34.3}]}, {"species": "[Ir(C₃H₂O₄)(H₂O)₄]⁺", "spin": "singlet", "spins_tried": ["singlet"], "coordination_number": 6, "shape": "octahedral", "opposite_each_other": ["H₂O and H₂O", "H₂O and carboxyl O of C₃H₂O₄", "H₂O and carboxyl O of C₃H₂O₄"], "bonds_to_the_centre": [{"donor": "carboxyl O of C₃H₂O₄", "B3LYP-D4_lengths_Å": [2.01, 2.011], "ωB97M-V_bond_orders": [0.47, 0.47]}, {"donor": "H₂O", "B3LYP-D4_lengths_Å": [2.066, 2.066, 2.097, 2.098], "ωB97M-V_bond_orders": [0.38, 0.38, 0.33, 0.33]}], "ωB97M-V_charges_e": {"Ir": 1.37, "C₃H₂O₄": -1.31, "H₂O, on average": 0.24}, "most_positive_proton": {"on": "O", "ωB97M-V_charge_e": 0.453, "B3LYP-D4_bond_length_Å": 0.975}, "ωB97M-V_levels_eV": {"highest filled": -9.645, "lowest empty": 0.384}, "ωB97M-V_dipole_D": 22.36, "ωB97M-V_SMD_solvation_energy_kJ_per_mol": -533.9, "CCSD_T1_diagnostic": 0.0178, "B3LYP-D4_zero_point_energy_kJ_per_mol": 418.4, "symmetry_number": 2, "searched": {"relaxations by the learned potential": 220, "constitutions ranked by DFT": 17, "forms that DFT began to relax": 7}, "other_forms": [{"form": "[Ir(C₃H₃O₄)(OH)(H₂O)₄]⁺", "spin": "singlet", "shape": "octahedral", "donors": {"carboxyl O of C₃H₃O₄": 1, "OH": 1, "H₂O": 4}, "the_ligands'_movable_protons_are_on": {"carboxyl O": 1}, "free_energy_above_it_with_no_outer_waters_kJ_per_mol": {"ωB97M-V": 32.2, "PBE0-D3(BJ)": 28.0, "r²SCAN-D4": 23.9, "LC-ωPBE-D3(BJ)": 34.7}}], "B3LYP-D4_harmonic_wavenumbers_cm⁻¹": "56 64 76 80 92 119 136 143 153 159 167 207 222 224 243 253 345 368 446 455 464 466 476 502 577 642 642 644 657 678 768 813 823 830 838 865 955 965 988 1173 1308 1330 1391 1404 1596 1598 1605 1612 1644 1666 3053 3168 3681 3691 3696 3698 3751 3760 3764 3766", "B3LYP-D4_atoms_Å": "Ir 0.000 0.000 0.000; O 1.776 -0.847 0.413; C 2.735 -0.991 -0.456; O 3.768 -1.595 -0.158; C 2.594 -0.355 -1.833; C 1.287 -0.547 -2.591; O 0.159 -0.344 -1.975; O 1.307 -0.842 -3.789; H 2.713 0.733 -1.686; H 3.421 -0.695 -2.464; O -0.254 0.369 2.048; O 0.848 1.876 -0.168; O -0.833 -1.884 0.154; O -1.913 0.797 -0.329; H -1.391 -1.990 0.947; H -2.258 0.578 -1.214; H 0.832 2.224 -1.079; H -1.081 0.003 2.411; H 0.404 2.546 0.384; H -0.149 -2.577 0.218; H -1.942 1.769 -0.270; H 0.462 -0.006 2.593", "its_clusters_with_outer_waters": [{"hydrogen_bonds_given_to_the_outer_waters": 8, "hydrogen_bonds_taken_from_them": 3, "ωB97M-V_charge_on_them_e": 0.5, "B3LYP-D4_bonds_to_the_centre_Å": {"carboxyl O of C₃H₂O₄": [2.021, 2.037], "H₂O": [2.062, 2.067, 2.069, 2.085]}, "ωB97M-V_chemical_potential_less_that_with_no_outer_waters_kJ_per_mol": -78.7}], "the_first_cluster's_B3LYP-D4_atoms_Å": "Ir 0.000 0.000 0.000; O 1.812 -0.475 0.801; C 2.914 -0.547 0.128; O 3.954 -0.966 0.660; C 2.946 -0.064 -1.312; C 1.844 -0.539 -2.247; O 0.622 -0.550 -1.843; O 2.132 -0.873 -3.410; H 2.865 1.036 -1.275; H 3.918 -0.313 -1.751; O -0.751 0.521 1.874; O 0.628 1.940 -0.310; O -0.663 -1.938 0.288; O -1.870 0.401 -0.785; H -1.471 -1.908 0.853; H -1.846 0.504 -1.775; H 0.322 2.288 -1.198; H -1.498 -0.099 2.098; H 0.252 2.569 0.373; H 0.000 -2.541 0.755; H -2.239 1.253 -0.401; H -0.059 0.413 2.578; O -0.214 -1.004 -4.849; H 0.658 -0.991 -4.378; H -0.022 -0.715 -5.754; O -2.752 -1.222 1.964; H -3.489 -0.602 1.714; H -3.035 -1.673 2.774; O 3.249 -2.680 2.700; H 3.028 -2.178 3.499; H 3.559 -2.002 2.050; O -2.783 2.602 0.351; H -2.819 3.258 -0.390; H -2.027 2.903 0.903; O 1.451 0.264 3.393; H 1.839 -0.123 2.576; H 1.535 -0.409 4.085; O -0.418 3.569 1.506; H 0.054 3.387 2.363; H -0.284 4.511 1.322; O -4.566 0.683 1.324; H -5.170 0.456 0.601; H -4.013 1.418 0.975; O -2.482 4.358 -1.713; H -3.147 4.395 -2.417; H -1.703 3.907 -2.116; O -0.317 2.872 -2.612; H -0.790 2.112 -3.041; H 0.313 3.207 -3.267; O -1.734 0.736 -3.452; H -2.553 0.904 -3.942; H -1.208 0.085 -3.994; O 1.023 -3.599 1.403; H 1.799 -3.255 1.917; H 0.585 -4.235 1.989; O 0.980 2.986 3.745; H 0.477 3.081 4.569; H 1.198 2.029 3.688"}], "run_times": ["a search by a learned potential (OrbMol-v2, with a cheap continuum), with single points by B3LYP-D4 in C-PCM water in PySCF, 3 runs (3 to 19 atoms): 18 to 113 s each on 8 vCPUs (AMD EPYC, Intel Xeon).", "relaxation of the likeliest forms by B3LYP-D4 in C-PCM water, in PySCF, 2 runs (19 to 25 atoms): 425 to 1,249 s each on 8 vCPUs (AMD EPYC, Intel Xeon).", "a search by a learned potential (OrbMol-v2, with a cheap continuum), with single points and forces by B3LYP-D4 in C-PCM water in PySCF (19 atoms): 163 s on 8 vCPUs (AMD EPYC).", "relaxation of the likeliest forms by B3LYP-D4 in C-PCM water, in PySCF, 2 runs (3 to 9 atoms): 17 to 71 s each on 4 vCPUs (AMD EPYC).", "vibrations by B3LYP-D4 in C-PCM water, in PySCF, 2 runs (3 to 9 atoms): 5 to 139 s each on 4 vCPUs (AMD EPYC).", "def2-TZVPD single points in PySCF, in four functionals in SMD water, and in ωB97M-V also in C-PCM and a vacuum, 11 runs (3 to 25 atoms): 11 to 1,221 s each on 4 vCPUs (AMD EPYC, Intel Xeon).", "vibrations by B3LYP-D4 in C-PCM water, in PySCF, 3 runs (19 to 25 atoms): 270 to 874 s each on 16 vCPUs (AMD EPYC, Intel Xeon).", "a search of outer waters by a learned potential (OrbMol-v2, with a cheap continuum), 7 runs (45 to 58 atoms): 487 to 1,163 s each on 32 vCPUs (AMD EPYC, Intel Xeon).", "relaxation with outer waters by B3LYP-D4 in C-PCM water, in PySCF, 7 runs (45 to 58 atoms): 585 to 1,283 s each on 16 vCPUs (AMD EPYC, Intel Xeon).", "vibrations with outer waters by B3LYP-D4 in C-PCM water, in PySCF, 12 runs (45 to 58 atoms): 1,426 to 2,497 s each on 32 vCPUs (AMD EPYC, Intel Xeon).", "def2-TZVPD single points in PySCF, in three functionals in SMD water, 6 runs (45 to 55 atoms): 601 to 1,397 s each on 16 vCPUs (AMD EPYC).", "a search by a learned potential (OrbMol-v2, with a cheap continuum), with single points and forces by B3LYP-D4 in C-PCM water in PySCF (28 atoms): 525 s on 16 vCPUs (AMD EPYC).", "def2-TZVPD single points in PySCF, in three functionals in SMD water (58 atoms): 1,005 s on 32 vCPUs (AMD EPYC)."]}